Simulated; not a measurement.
{"material": "Cu(111) on Ti₅Si₃(10−10) (Mn₅Si₃ structure)", "family": "metal films on silicides and a germanide", "design": {"metal": "Cu(111)", "substrate": "Ti5Si3(10-10)"}, "interface": "Cu(111) on Ti₅Si₃(10−10) (Mn₅Si₃ structure)", "metal_structure": "fcc", "model": "A clean film on a clean face, at 0 K. It is strained to a common cell with at least six of its atoms to a layer, and never to a smaller one or a multiple of that, even where the two lattices match, so it usually meets the face at many different sites. The work of adhesion is the work to part them, or twice the metal's surface energy if that is less. The contact angle follows from it by the Young–Dupré equation.", "method": "r²SCAN+rVV10 with PAW at 450 eV, in the DFT code. The learned potential PET-MAD searched for the face's reconstruction and the film's placing, and DFT relaxed the lowest that it found, with the ceramic's lower half held and the film's outer layers rigid. There is no dipole correction. Each material's crystal and surface energy, and an insulator's band edges, were calculated once beforehand, and aren't among this design's timed runs.", "check_against_measurements": {"summary": "No measurement of wetting was found for these crystals, so the values are unchecked. On insulating oxides and halides, the same method's changes were 0.73 J/m² off, against 0.84 for predicting none.", "properties": {}}, "work_of_adhesion_J_per_m2": 3.42, "work_to_part_J_per_m2": 3.42, "work_to_part_before_sides_relax_J_per_m2": 3.57, "work_to_part_by_PET_MAD_J_per_m2": 2.95, "given_back_as_sides_relax_J_per_m2": {"film": 0.07, "ceramic": 0.08}, "contact_angle_degrees": 33, "metal_surface_energy_J_per_m2": 1.85, "ceramic_surface_energy_mean_of_both_faces_J_per_m2": 2.5, "first_layer_above_highest_ceramic_atom_angstrom": 1.89, "first_layer_to_nearest_ceramic_atom": {"Cu–Si": {"least_angstrom": 2.26, "mean_angstrom": 2.55, "film_atoms": 14, "film_atoms_near_the_least": 11, "near_means_within_angstrom": 0.35}, "Cu–Ti": {"least_angstrom": 2.59, "mean_angstrom": 2.75, "film_atoms": 14, "film_atoms_near_the_least": 12, "near_means_within_angstrom": 0.35}}, "in_the_top_angstrom_of_a_cell_of_the_bare_face": "2 Si and 4 Ti", "area_angstrom2": 75.8, "film_principal_strains": [0.0403, -0.0519], "angle_as_laid_between_film_shortest_in_plane_bond_and_face_shortest_repeat_degrees": 0.0, "k_mesh": [5, 2, 1], "crystals": ["Ti₅Si₃ is indexed in P63/mcm, with a = 7.432 Å, c = 5.100 Å, as DFT relaxed it. It started from the Crystallography Open Database's entry 1541130, which PET-MAD relaxed first."], "structure_relaxed_by_PET_MAD": {"cell_angstrom": [[0.0, 5.1, 0.0], [-14.864, 0.0, 0.0], [0.0, 0.0, 30.573]], "elements": ["Si", "Si", "Si", "Si", "Ti", "Ti", "Ti", "Ti", "Ti", "Ti", "Ti", "Ti", "Si", "Si", "Ti", "Ti", "Ti", "Ti", "Si", "Si", "Ti", "Ti", "Ti", "Ti", "Ti", "Ti", "Ti", "Ti", "Si", "Si", "Si", "Si", "Si", "Si", "Si", "Si", "Ti", "Ti", "Ti", "Ti", "Ti", "Ti", "Ti", "Ti", "Si", "Si", "Ti", "Ti", "Ti", "Ti", "Si", "Si", "Ti", "Ti", "Ti", "Ti", "Ti", "Ti", "Ti", "Ti", "Si", "Si", "Si", "Si", "Cu", "Cu", "Cu", "Cu", "Cu", "Cu", "Cu", "Cu", "Cu", "Cu", "Cu", "Cu", "Cu", "Cu", "Cu", "Cu", "Cu", "Cu", "Cu", "Cu", "Cu", "Cu", "Cu", "Cu", "Cu", "Cu", "Cu", "Cu", "Cu", "Cu", "Cu", "Cu", "Cu", "Cu", "Cu", "Cu", "Cu", "Cu", "Cu", "Cu", "Cu", "Cu", "Cu", "Cu", "Cu", "Cu", "Cu", "Cu", "Cu", "Cu", "Cu", "Cu", "Cu", "Cu", "Cu", "Cu"], "positions_angstrom": [[-5.969, 1.273, 5.5], [-13.401, 1.273, 5.5], [-1.464, 3.825, 5.5], [-8.896, 3.825, 5.5], [-3.716, 5.099, 5.896], [-11.148, 5.099, 5.896], [-3.718, 2.549, 5.88], [-11.15, 2.549, 5.88], [-6.492, 3.821, 6.388], [-13.923, 3.821, 6.388], [-0.942, 1.277, 6.388], [-8.374, 1.277, 6.388], [-4.537, 3.82, 8.013], [-11.969, 3.82, 8.013], [-5.578, 1.273, 8.05], [-13.01, 1.273, 8.05], [-1.857, 3.827, 8.05], [-9.289, 3.827, 8.05], [-2.897, 1.278, 8.013], [-10.329, 1.278, 8.013], [-0.925, 1.276, 9.636], [-8.357, 1.276, 9.636], [-6.508, 3.825, 9.636], [-13.94, 3.825, 9.636], [-3.716, 5.1, 10.157], [-11.148, 5.1, 10.157], [-3.716, 2.55, 10.16], [-11.148, 2.55, 10.16], [-1.457, 3.825, 10.553], [-8.889, 3.825, 10.553], [-5.974, 1.275, 10.553], [-13.406, 1.275, 10.553], [-2.265, 1.292, 11.93], [-9.695, 1.262, 11.939], [-5.169, 3.811, 11.94], [-12.599, 3.842, 11.938], [0.004, 0.03, 12.324], [-7.436, -0.03, 12.339], [-0.005, 2.582, 12.329], [-7.424, 2.518, 12.343], [-2.788, 3.844, 12.862], [-10.218, 3.805, 12.876], [-4.642, 1.256, 12.871], [-12.075, 1.295, 12.869], [-0.808, 3.904, 14.474], [-8.23, 3.756, 14.497], [-1.915, 1.347, 14.451], [-9.336, 1.204, 14.472], [-5.512, 3.748, 14.473], [-12.96, 3.89, 14.466], [-6.617, 1.192, 14.501], [-14.068, 1.339, 14.471], [-4.702, 1.132, 16.229], [-12.174, 1.36, 16.18], [-2.72, 3.963, 16.186], [-10.133, 3.732, 16.215], [-0.003, 5.218, 16.616], [-7.427, 4.974, 16.652], [0.005, 2.661, 16.604], [-7.443, 2.428, 16.644], [-5.167, 3.634, 16.949], [-12.585, 3.924, 16.942], [-2.242, 1.45, 16.918], [-9.734, 1.162, 16.945], [-9.103, 2.428, 18.83], [-9.105, 4.888, 18.8], [-11.242, 3.764, 18.873], [-13.374, 2.595, 18.795], [-11.23, 6.32, 18.837], [-13.388, 5.214, 18.815], [-15.527, 4.031, 18.883], [-17.635, 2.931, 18.753], [-15.522, 6.592, 18.9], [-17.603, 5.425, 18.836], [-19.789, 4.732, 18.925], [-6.985, 3.568, 18.948], [-19.814, 7.204, 18.806], [-7.027, 6.115, 18.966], [-7.738, 2.177, 20.988], [-7.737, 4.716, 20.98], [-9.846, 3.593, 20.937], [-11.96, 2.467, 20.937], [-9.837, 6.138, 20.929], [-11.962, 5.029, 20.937], [-14.078, 3.902, 20.922], [-16.218, 2.796, 20.961], [-14.079, 6.458, 20.927], [-16.206, 5.346, 20.972], [-18.315, 4.229, 20.914], [-20.452, 3.226, 20.981], [-18.331, 6.786, 20.882], [-20.467, 5.793, 20.997], [-6.278, 1.897, 23.017], [-6.278, 4.447, 23.017], [-8.401, 3.354, 23.017], [-10.524, 2.261, 23.017], [-8.401, 5.904, 23.017], [-10.524, 4.811, 23.017], [-12.648, 3.718, 23.017], [-14.771, 2.626, 23.017], [-12.648, 6.268, 23.017], [-14.771, 5.176, 23.017], [-16.894, 4.083, 23.017], [-19.018, 2.99, 23.017], [-16.894, 6.633, 23.017], [-19.018, 5.54, 23.017], [-9.109, 2.14, 25.073], [-9.109, 4.69, 25.073], [-11.232, 3.597, 25.073], [-13.355, 2.504, 25.073], [-11.232, 6.147, 25.073], [-13.355, 5.054, 25.073], [-15.479, 3.961, 25.073], [-17.602, 2.868, 25.073], [-15.479, 6.511, 25.073], [-17.602, 5.418, 25.073], [-19.725, 4.326, 25.073], [-6.985, 3.233, 25.073], [-19.725, 6.876, 25.073], [-6.985, 5.783, 25.073]]}, "structure_relaxed_by_DFT": {"cell_angstrom": [[0.0, 5.1, 0.0], [-14.864, 0.0, 0.0], [0.0, 0.0, 30.573]], "elements": ["Si", "Si", "Si", "Si", "Ti", "Ti", "Ti", "Ti", "Ti", "Ti", "Ti", "Ti", "Si", "Si", "Ti", "Ti", "Ti", "Ti", "Si", "Si", "Ti", "Ti", "Ti", "Ti", "Ti", "Ti", "Ti", "Ti", "Si", "Si", "Si", "Si", "Si", "Si", "Si", "Si", "Ti", "Ti", "Ti", "Ti", "Ti", "Ti", "Ti", "Ti", "Si", "Si", "Ti", "Ti", "Ti", "Ti", "Si", "Si", "Ti", "Ti", "Ti", "Ti", "Ti", "Ti", "Ti", "Ti", "Si", "Si", "Si", "Si", "Cu", "Cu", "Cu", "Cu", "Cu", "Cu", "Cu", "Cu", "Cu", "Cu", "Cu", "Cu", "Cu", "Cu", "Cu", "Cu", "Cu", "Cu", "Cu", "Cu", "Cu", "Cu", "Cu", "Cu", "Cu", "Cu", "Cu", "Cu", "Cu", "Cu", "Cu", "Cu", "Cu", "Cu", "Cu", "Cu", "Cu", "Cu", "Cu", "Cu", "Cu", "Cu", "Cu", "Cu", "Cu", "Cu", "Cu", "Cu", "Cu", "Cu", "Cu", "Cu", "Cu", "Cu", "Cu", "Cu"], "positions_angstrom": [[-5.969, 1.273, 5.5], [-13.401, 1.273, 5.5], [-1.464, 3.825, 5.5], [-8.896, 3.825, 5.5], [-3.716, 5.099, 5.896], [-11.148, 5.099, 5.896], [-3.718, 2.549, 5.88], [-11.15, 2.549, 5.88], [-6.492, 3.821, 6.388], [-13.923, 3.821, 6.388], [-0.942, 1.277, 6.388], [-8.374, 1.277, 6.388], [-4.537, 3.82, 8.013], [-11.969, 3.82, 8.013], [-5.578, 1.273, 8.05], [-13.01, 1.273, 8.05], [-1.857, 3.827, 8.05], [-9.289, 3.827, 8.05], [-2.897, 1.278, 8.013], [-10.329, 1.278, 8.013], [-0.925, 1.276, 9.636], [-8.357, 1.276, 9.636], [-6.508, 3.825, 9.636], [-13.94, 3.825, 9.636], [-3.716, 5.1, 10.157], [-11.148, 5.1, 10.157], [-3.716, 2.55, 10.16], [-11.148, 2.55, 10.16], [-1.457, 3.825, 10.553], [-8.889, 3.825, 10.553], [-5.974, 1.275, 10.553], [-13.406, 1.275, 10.553], [-2.264, 1.294, 11.932], [-9.693, 1.26, 11.94], [-5.168, 3.809, 11.944], [-12.599, 3.842, 11.938], [0.003, 0.029, 12.32], [-7.432, -0.025, 12.337], [-0.002, 2.578, 12.328], [-7.427, 2.525, 12.343], [-2.787, 3.845, 12.853], [-10.219, 3.812, 12.858], [-4.642, 1.261, 12.868], [-12.073, 1.291, 12.855], [-0.804, 3.906, 14.46], [-8.244, 3.777, 14.485], [-1.887, 1.344, 14.432], [-9.326, 1.229, 14.456], [-5.54, 3.765, 14.463], [-12.974, 3.879, 14.453], [-6.621, 1.202, 14.494], [-14.056, 1.328, 14.463], [-4.731, 1.132, 16.236], [-12.194, 1.36, 16.198], [-2.717, 3.961, 16.135], [-10.136, 3.746, 16.202], [-0.022, 5.214, 16.599], [-7.424, 4.992, 16.631], [-0.015, 2.658, 16.581], [-7.451, 2.446, 16.616], [-5.168, 3.63, 16.938], [-12.599, 3.92, 16.933], [-2.259, 1.452, 16.888], [-9.741, 1.171, 16.927], [-9.107, 2.412, 18.806], [-9.11, 4.876, 18.761], [-11.254, 3.747, 18.847], [-13.398, 2.597, 18.773], [-11.235, 6.3, 18.818], [-13.408, 5.218, 18.786], [-15.55, 4.042, 18.863], [-17.659, 2.944, 18.699], [-15.551, 6.603, 18.873], [-17.63, 5.436, 18.79], [-19.806, 4.722, 18.902], [-6.997, 3.558, 18.921], [-19.835, 7.2, 18.801], [-7.04, 6.105, 18.941], [-7.73, 2.166, 20.954], [-7.728, 4.702, 20.943], [-9.844, 3.587, 20.898], [-11.955, 2.455, 20.896], [-9.829, 6.128, 20.896], [-11.957, 5.016, 20.9], [-14.074, 3.893, 20.885], [-16.217, 2.795, 20.921], [-14.08, 6.451, 20.89], [-16.207, 5.349, 20.932], [-18.309, 4.221, 20.868], [-20.449, 3.225, 20.944], [-18.321, 6.779, 20.836], [-20.462, 5.79, 20.958], [-6.275, 1.893, 22.965], [-6.275, 4.443, 22.965], [-8.398, 3.35, 22.965], [-10.522, 2.257, 22.965], [-8.398, 5.9, 22.965], [-10.522, 4.808, 22.965], [-12.645, 3.715, 22.965], [-14.768, 2.622, 22.965], [-12.645, 6.265, 22.965], [-14.768, 5.172, 22.965], [-16.892, 4.079, 22.965], [-19.015, 2.986, 22.965], [-16.892, 6.629, 22.965], [-19.015, 5.536, 22.965], [-9.106, 2.136, 25.02], [-9.106, 4.686, 25.02], [-11.23, 3.593, 25.02], [-13.353, 2.5, 25.02], [-11.23, 6.143, 25.02], [-13.353, 5.05, 25.02], [-15.476, 3.958, 25.02], [-17.6, 2.865, 25.02], [-15.476, 6.508, 25.02], [-17.6, 5.415, 25.02], [-19.723, 4.322, 25.02], [-6.983, 3.229, 25.02], [-19.723, 6.872, 25.02], [-6.983, 5.779, 25.02]]}, "run_times": ["search of a film's placings with PET-MAD (120 atoms): 91 s on 16 vCPUs (AMD EPYC).", "r²SCAN+rVV10 relaxation of a slab, 5 runs (56 to 120 atoms): 41 to 315 s each on 16 vCPUs (AMD EPYC, Intel Xeon)."]}